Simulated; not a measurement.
{"formula": "RbNaTlSb", "space_group": "R3m", "property": "electric field gradients and quadrupole couplings", "method": {"name": "r²SCAN+rVV10", "program": "dft", "known_error": "In our tests on 74 crystals, 83 quadrupole couplings of various elements lay typically 10% from the measured ones, and within 25% four times in five, though small ones can be far off."}, "notes": ["The gradients are for atoms at rest. Vzz is the tensor's principal value of largest size. A coupling is the size of eQVzz/h, for the isotope's tabulated quadrupole moment Q (Stone, IAEA, INDC(NDS)-0833, 2021).", "Spin–orbit coupling is left out, which can move the gradients at and beside Tl and Sb. In our tests it moved some heavy elements' by next to nothing, and Bi's in Bi₂Se₃ by over half.", "We haven't compared a gradient at Tl with measurement, so the known error doesn't cover it.", "The remaining notes are on the crystal's structure and ground state.", "Without spin–orbit coupling, a narrow gap in r²SCAN+rVV10 of a compound of Sb, Te, Hg or Tl can be too wide as well as too narrow.", "With spin–orbit coupling a gap in r²SCAN+rVV10 is usually too narrow, so it needn't be nearer the real one than the gap without."], "structure": {"cell": {"a": 5.187, "c": 18.793}, "sites": [["Rb", "3a", 0, 0, 0], ["Na", "3a", 0, 0, 0.4693], ["Tl", "3a", 0, 0, 0.2142], ["Sb", "3a", 0, 0, 0.7974]], "relaxed_in": "r²SCAN+rVV10", "starting_structure": "a calculated one from the Alexandria database"}, "values": {"sites": {"Rb": {"Vzz_1e21_V_per_m2": -2.96, "asymmetry": 0.0, "isotope": "87Rb", "quadrupole_coupling_size_MHz": 9.57, "highest_NQR_line_MHz": 4.79}, "Na": {"Vzz_1e21_V_per_m2": 1.78, "asymmetry": 0.0, "isotope": "23Na", "quadrupole_coupling_size_MHz": 4.49, "highest_NQR_line_MHz": 2.24}, "Tl": {"Vzz_1e21_V_per_m2": -0.29, "asymmetry": 0.0}, "Sb": {"Vzz_1e21_V_per_m2": -5.04, "asymmetry": 0.0, "Vzz_axis": "along c", "isotope": "121Sb", "quadrupole_coupling_size_MHz": 66.1, "highest_NQR_line_MHz": 19.8}}}, "ground_state": {"method": "r²SCAN+rVV10", "program": "dft", "energy_above_hull_meV_per_atom": 30, "magnetic_order": "none"}, "notes_on_the_results": {"notes": ["By Löwdin's projections, Sb's p orbital along the axis of Vzz holds 1.47 electrons, and the two across it 1.33 each on average. These counts move charge from anions to cations, so they compare only between sites with like neighbours, and to about 0.03 electron. In our tests an imbalance of under 0.2 electron followed the gradient poorly."]}, "run_times": {"this_property": ["r²SCAN+rVV10 single point with electric field gradients (4 atoms, 245 k-points): 16 s on 4 vCPUs (Intel Xeon).", "r²SCAN+rVV10 single point (4 atoms, 245 k-points): 14 s on 4 vCPUs (Intel Xeon).", "Together these used 2.0 vCPU-minutes."]}}